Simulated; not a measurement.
{"formula": "MgP4", "space_group": "P2_1/c", "property": "electronic permittivity and Born charges", "method": {"name": "HSE06 perturbation theory, with the ions held, on the structure from r²SCAN", "program": "dft", "known_error": "In our tests of HSE06 on 19 crystals without moments, the electronic permittivity was typically 2% from the measured one, and at worst 35% too low."}, "notes": ["The structure's stability wasn't tested in HSE06."], "caution": "Some of these results are doubtful; see the notes after them.", "structure": {"cell": {"a": 5.175, "b": 5.104, "c": 7.56, "beta": 98.77}, "sites": [["Mg", "2a", 0, 0, 0], ["P", "4e", 0.2535, 0.2061, 0.7536], ["P", "4e", 0.3975, 0.6086, 0.0994]], "relaxed_in": "r²SCAN", "starting_structure": "a measured one from the Crystallography Open Database"}, "values": {"electronic_permittivity": null, "refractive_index": null, "principal_refractive_indices": null, "birefringence": null, "reflectance_below_the_gap": null, "electronic_polarisability_Å3_per_formula_unit": null, "electronic_permittivity_tensor": null, "born_charges_e": null}, "ground_state": {"method": "r²SCAN", "program": "dft", "energy_above_hull_meV_per_atom": 0, "magnetic_order": "none"}, "notes_on_the_results": {"notes": ["The numbers that follow are only as calculated, and are too unsure to count as results. The response to a field didn't converge with the k-points of our usual mesh, and no finer one was run.", "Electronic permittivity ε∞, with the ions held: 8.99 along b, and from 7.24 to 8.60 in the plane of a and c, with a mean of 8.28. Well below the gap and above the vibrations, the mean gives a refractive index of 2.877, and the birefringence is 0.308.", "Born charges in e, as means over directions: Mg +2.25 (principal values +1.79, +2.20 and +2.77), P1 −1.22 (principal values −1.56, −1.21 and −0.88), P2 +0.09 (principal values −0.67, +0.30 and +0.65).", "Where the gap without exact exchange is narrow or closed, as it is here, HSE06's electronic permittivity can be far off.", "The remaining notes are on the crystal's structure and ground state.", "At its size, the gap in r²SCAN is typically 20 to 40% too narrow, by our tests, and can be under half the real one."]}, "run_times": {"this_property": ["HSE06 single point (10 atoms, 48 k-points): 29 s on 16 vCPUs (AMD EPYC).", "HSE06 DFPT permittivity and Born charges with their ground state (10 atoms, 48 k-points): 12 min on 16 vCPUs (AMD EPYC).", "Together these used 3.3 vCPU-hours."]}}